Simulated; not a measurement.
{"title": "Ga (second layer) + Si (top layer) → Ga (top layer) + Si (second layer), on Si(001)-2×1, strained by −1.5% in its plane", "sort": "direct exchange between the top two layers", "process": "epitaxy on Si from the vapour, or its doping, pretreatment or contamination", "equation": "Ga (second layer) + Si (top layer) → Ga (top layer) + Si (second layer)", "surface": "Si(001)-2×1, strained by −1.5% in its plane: rows of dimers, eight to a cell. It is clean.", "series": [{"series": "direct exchange between the top two layers, as the dopant changes (crystal: Si; face: (001)-2×1; cover: none; strain: strained by −1.5% in its plane)", "what_changes": "the dopant", "here": "Ga"}, {"series": "direct exchange between the top two layers, as the strain changes (dopant: Ga; crystal: Si; face: (001)-2×1; cover: none)", "what_changes": "the strain", "here": "strained by −1.5% in its plane"}], "method": {"slab": "The slab has 7 atomic layers, and was built, before its strain, at the bulk's r²SCAN+rVV10 lattice constants. Its lowest two layers are held, as is the underside's ending of H. The top's reconstruction and cover were chosen, and weren't tested against others. For this record DFT relaxed all but the 64 held atoms of the slab's 144 (GaSi₁₁₁H₃₂), in a periodic cell of 15.14 by 15.14 Å at 90° (2.29 nm²) that is 22.5 Å high.", "dft": "Plane-wave PAW DFT in our DFT code, with a cutoff of 510 eV (around which the plane waves fade out), the single k-point (0.25, 0.25), Gaussian smearing of 0.02 eV and a dipole correction. Structures were converged on r²SCAN+rVV10's own forces, to 0.03 eV/Å unless a doubt says otherwise, by our optimiser, in which a learned potential only chooses the next point. Each energy is then a single point with a search for lower electronic states, magnetic ones included. The values in HSE06-D3(BJ), rev-vdW-DF2 and RPBE are such single points on r²SCAN+rVV10's structures, and not those methods' own minima or saddles. RPBE has no dispersion term, so can put a state that dispersion binds, as it does a large adsorbed molecule, far too high.", "search": "Paths were searched with the potential PET-MAD (PET-MAD-S 1.6, learned from r²SCAN without spin), with D3(BJ) added. It relaxed 32 chains of images to 2 given ends, and found 32 paths, repeats included. 3 of the lowest paths were then tried in DFT. The record gives one that runs downhill from the gas if there is one, and otherwise the lowest, preferring those without side reactions. Each saddle has a negative curvature in DFT, and was followed down on both sides. A lower path, or another reaction altogether, may exist.", "zero_point_terms": "They are harmonic, from the vibrations of 7 atoms at and around the reacting bonds, with all the others held. Each is for r²SCAN+rVV10's own states, and needn't suit a method whose value is between others.", "warnings": "The optimiser's points go through the program's interface for dynamics, which can warn of a trajectory's energy whenever the search jumps to an unrelated structure. A real change of electronic state at a given structure shows against its single point, and is then listed as a doubt."}, "known_errors": ["This sort of step hasn't been checked against measurements. Where 17 of our saddles' energies from the gas were set against experiments, mostly for small molecules on silicon and metals, r²SCAN+rVV10 was off by 0.38 eV on average (70% of their mean size), and too low in 16. On the same structures the error was 0.30 eV (55%) in rev-vdW-DF2, 0.28 eV (51%) in RPBE.", "In 94 random steps of this kind, a second search with two to four times the tries found a path more than 0.1 eV lower, or one with no barrier, in 6, where barriers averaged 1.0 eV. Six slower ones hadn't ended, and neither search can find a mechanism that wasn't among its routes.", "On our structures, mostly of non-metals, VASP's single points repeated 133 of r²SCAN+rVV10's barriers to 0.008 eV on average (1% of their mean size), and 159 reaction energies to 0.012 eV (1%). A finer k-mesh moved such values by under 0.01 eV on average (under 1%), and by 0.17 eV at most.", "Energies are electronic ones, extrapolated to no smearing, with no zero-point, thermal or entropy terms and no spin–orbit coupling. They hold for this slab and coverage, and the slab's size wasn't varied for this case."], "doubts": ["Some of these results are doubtful; see the notes after them."], "reacting_bonds": {"site_and_mechanism": "the two bonded atoms swap places directly, with no adatom or vacancy to help"}, "outcome": "4 saddles were found on the path.", "values": [{"quantity": "barrier", "definition": "The energy of saddle 2 less that of intermediate 1. It's the path's largest rise from a minimum to a later saddle.", "eV": {"r²SCAN+rVV10": 1.16, "HSE06-D3(BJ)": 1.22, "rev-vdW-DF2": 0.88, "RPBE": 0.81}, "agreement": "The slab's 3 methods with dispersion span 0.34 eV, or 29% of r²SCAN+rVV10's value.", "zero_point_term_to_add_eV": {"r²SCAN+rVV10": -0.04}}, {"quantity": "reverse barrier", "definition": "The energy of saddle 2 less that of the path's end. It's the largest such rise on the way back from the path's end.", "eV": {"r²SCAN+rVV10": 1.64, "HSE06-D3(BJ)": 1.74, "rev-vdW-DF2": 1.36, "RPBE": 1.31}, "agreement": "The slab's 3 methods with dispersion span 0.38 eV, or 23% of r²SCAN+rVV10's value.", "zero_point_term_to_add_eV": {"r²SCAN+rVV10": -0.04}}, {"quantity": "reaction energy", "definition": "The energy of the path's end less that of the surface before the step. It's negative where the step releases energy. The product is the minimum in which this path ends, and may not be the lowest.", "eV": {"r²SCAN+rVV10": -0.52, "HSE06-D3(BJ)": -0.52, "rev-vdW-DF2": -0.51, "RPBE": -0.56}, "agreement": "The slab's 3 methods with dispersion agree on the sign, and span 0.01 eV, or 2% of r²SCAN+rVV10's value. RPBE, without dispersion, has the same sign as r²SCAN+rVV10.", "zero_point_term_to_add_eV": {"r²SCAN+rVV10": 0.01}}, {"quantity": "reaction energy to the lowest product found", "definition": "The same equation's energy, to the lowest product of a separate search over sites and conformers, which was built by rule and relaxed by DFT. No path to that product was calculated. This case's series take this value. In it Ga23 is bonded to Si7, Si19 and Si8; Si7 is bonded to Si11, Si38, Ga23 and Si39.", "eV": {"r²SCAN+rVV10": -0.67, "HSE06-D3(BJ)": -0.68, "rev-vdW-DF2": -0.61, "RPBE": -0.65}, "agreement": "The slab's 3 methods with dispersion agree on the sign, and span 0.07 eV, or 10% of r²SCAN+rVV10's value. RPBE, without dispersion, has the same sign as r²SCAN+rVV10."}], "rate_constants": {"about": "log₁₀ of rates in s⁻¹ over one saddle at one site, by harmonic transition-state theory. Each takes its method's energies, and r²SCAN+rVV10's quantum vibrations of the atoms that the zero-point terms cover, with those under 50 cm⁻¹ raised to that. The spread is that of the methods with dispersion. It isn't the whole error, since tunnelling, other paths, anharmonic motion and the other atoms' entropy are left out. None is given where a barrier is too low for the theory, or from a molecule that the method binds by under 3kT. They haven't been checked against measurements, and aren't rates of growth or etching.", "tables": [{"of": "From intermediate 1 over saddle 2.", "rates": [{"celsius": 400, "log10_per_second": {"r²SCAN+rVV10": 4.8, "HSE06-D3(BJ)": 4.3, "rev-vdW-DF2": 6.8, "RPBE": 7.4}, "spread_in_decades": 2.5}, {"celsius": 600, "log10_per_second": {"r²SCAN+rVV10": 6.7, "HSE06-D3(BJ)": 6.4, "rev-vdW-DF2": 8.3, "RPBE": 8.7}, "spread_in_decades": 1.9}, {"celsius": 800, "log10_per_second": {"r²SCAN+rVV10": 8.0, "HSE06-D3(BJ)": 7.7, "rev-vdW-DF2": 9.3, "RPBE": 9.6}, "spread_in_decades": 1.6}, {"celsius": 1000, "log10_per_second": {"r²SCAN+rVV10": 8.8, "HSE06-D3(BJ)": 8.6, "rev-vdW-DF2": 9.9, "RPBE": 10.2}, "spread_in_decades": 1.3}]}, {"of": "Backwards from the path's end over saddle 2.", "rates": [{"celsius": 400, "log10_per_second": {"r²SCAN+rVV10": 1.4, "HSE06-D3(BJ)": 0.6, "rev-vdW-DF2": 3.5, "RPBE": 3.9}, "spread_in_decades": 2.9}, {"celsius": 600, "log10_per_second": {"r²SCAN+rVV10": 4.2, "HSE06-D3(BJ)": 3.6, "rev-vdW-DF2": 5.8, "RPBE": 6.1}, "spread_in_decades": 2.2}, {"celsius": 800, "log10_per_second": {"r²SCAN+rVV10": 5.9, "HSE06-D3(BJ)": 5.5, "rev-vdW-DF2": 7.3, "RPBE": 7.5}, "spread_in_decades": 1.8}, {"celsius": 1000, "log10_per_second": {"r²SCAN+rVV10": 7.2, "HSE06-D3(BJ)": 6.8, "rev-vdW-DF2": 8.3, "RPBE": 8.5}, "spread_in_decades": 1.5}]}]}, "notes": ["HSE06-D3(BJ)'s values are less sure, since the program warned of the surface before the step, saddle 1, intermediate 1, saddle 2, saddle 3, saddle 4 and the path's end (dispersion reference change, gap may close).", "rev-vdW-DF2's values are less sure, since the program warned of saddle 4 (unconfirmed state).", "RPBE's values are less sure, since the program warned of saddle 4 (unconfirmed state)."], "states": {"about": "All of these are r²SCAN+rVV10's, unless a key names another method. An atom's number is its place in the cell, and a bonded neighbour is any atom within about 1.3 times the sum of the covalent radii, which at a saddle can be a mere contact. Energies count from the surface before the step, with any arriving gas far away. An imaginary wavenumber is from DFT's curvature along a direction that the optimiser's model gave, so its size is a lower limit. Bader's charges are left out where their basins were doubtful, and on a slab with covalent bonds between like atoms, where their signs can mislead. Löwdin's are on another scale, and are too positive by the electrons that their orbitals miss, as their mean shows. Atoms' moments are Hirshfeld's. A slab's gap and edges are those of the whole thin slab at its k-points, surface states and underside included, so they aren't the material's own. Those points omit Γ, so they can overstate even the slab's gap, and serve only to compare states. The dipole is the whole cell's, and is positive where its positive end is on top.", "in_order": [{"state": "the surface before the step", "is": "a minimum", "energy_eV": 0.0, "bonded_neighbours_Å": {"Ga23": "Si11 2.32, Si7 2.35, Si38 2.36, Si39 2.55", "Si11": "Ga23 2.32, Si27 2.32, Si12 2.35"}, "loewdin_charges_e": {"Ga23": -0.2, "Si11": 0.23, "mean of all atoms": 0.04}, "moments_muB": {"cell": 1.0, "Si7": 0.45}, "gap_eV": {"r²SCAN+rVV10": 0.55, "HSE06-D3(BJ)": 0.82}, "band_edges_from_the_vacuum_eV": {"r²SCAN+rVV10": {"highest_filled": -5.27, "lowest_empty": -4.72}, "HSE06-D3(BJ)": {"highest_filled": -5.41, "lowest_empty": -4.59}}, "dipole_e_Å": -0.21}, {"state": "the path's start", "is": "a minimum", "energy_eV": 0.0}, {"state": "saddle 1", "is": "a saddle", "energy_eV": 0.02, "imaginary_wavenumber_per_cm": 82, "bonded_neighbours_Å": {"Ga23": "Si11 2.31, Si7 2.35, Si38 2.37, Si39 2.60", "Si11": "Ga23 2.31, Si27 2.32, Si12 2.33, Si39 2.87"}, "loewdin_charges_e": {"Ga23": -0.16, "Si11": 0.18, "mean of all atoms": 0.04}, "moments_muB": {"cell": 1.0, "Si7": 0.36, "Si12": 0.32}, "gap_eV": {"r²SCAN+rVV10": 0.53, "HSE06-D3(BJ)": 0.73}, "dipole_e_Å": -0.21}, {"state": "intermediate 1", "is": "a minimum", "energy_eV": -0.04, "bonded_neighbours_Å": {"Ga23": "Si11 2.32, Si7 2.37, Si38 2.39, Si39 2.68", "Si11": "Ga23 2.32, Si12 2.33, Si27 2.33, Si39 2.72"}, "loewdin_charges_e": {"Ga23": -0.12, "Si11": 0.14, "mean of all atoms": 0.04}, "moments_muB": {"cell": 1.0, "Si12": 0.5}, "gap_eV": {"r²SCAN+rVV10": 0.69, "HSE06-D3(BJ)": 0.99}, "dipole_e_Å": -0.24}, {"state": "saddle 2", "is": "a saddle", "energy_eV": 1.12, "imaginary_wavenumber_per_cm": 133, "bonded_neighbours_Å": {"Ga23": "Si11 2.28, Si7 2.31", "Si11": "Ga23 2.28, Si27 2.39, Si39 2.41, Si38 2.68, Si12 2.73"}, "loewdin_charges_e": {"Ga23": 0.17, "Si11": 0.05, "mean of all atoms": 0.04}, "moments_muB": {"cell": 1.0, "Si12": 0.32, "Si8": 0.12}, "gap_eV": {"r²SCAN+rVV10": 0.4, "HSE06-D3(BJ)": 0.62}, "dipole_e_Å": -0.21, "other_bonds_since_the_reactants": "Si11–Si38 and Si11–Si39 formed, and Ga23–Si38 and Ga23–Si39 parted"}, {"state": "intermediate 2", "is": "a minimum", "energy_eV": 0.72, "other_bonds_since_the_reactants": "Si8–Ga23, Si11–Si38, Si11–Si39 and Si12–Ga23 formed, and Si11–Si12, Ga23–Si38 and Ga23–Si39 parted"}, {"state": "saddle 3", "is": "a saddle", "energy_eV": 1.01, "imaginary_wavenumber_per_cm": 70, "bonded_neighbours_Å": {"Ga23": "Si12 2.46, Si11 2.49, Si7 2.57, Si24 2.85, Si8 2.97", "Si11": "Si39 2.36, Si38 2.38, Si27 2.64, Ga23 2.49"}, "loewdin_charges_e": {"Ga23": 0.17, "Si11": 0.02, "mean of all atoms": 0.04}, "moments_muB": {"cell": 1.0, "Si8": 0.16, "Si3": 0.14, "Si12": 0.13}, "gap_eV": {"r²SCAN+rVV10": 0.35, "HSE06-D3(BJ)": 0.54}, "dipole_e_Å": -0.21, "other_bonds_since_the_reactants": "Si8–Ga23, Si11–Si38, Si11–Si39, Si12–Ga23 and Ga23–Si24 formed, and Si11–Si12, Ga23–Si38 and Ga23–Si39 parted"}, {"state": "intermediate 3", "is": "a minimum", "energy_eV": 0.99, "other_bonds_since_the_reactants": "Si7–Si11, Si8–Ga23, Si11–Si38, Si11–Si39, Si12–Ga23 and Ga23–Si24 formed, and Si11–Si12, Ga23–Si38 and Ga23–Si39 parted"}, {"state": "saddle 4", "is": "a saddle", "energy_eV": 1.01, "imaginary_wavenumber_per_cm": 66, "bonded_neighbours_Å": {"Ga23": "Si12 2.44, Si11 2.53, Si7 2.70, Si24 2.84", "Si11": "Si39 2.34, Si38 2.37, Si7 2.56, Ga23 2.53"}, "loewdin_charges_e": {"Ga23": 0.17, "Si11": 0.02, "mean of all atoms": 0.04}, "moments_muB": {"cell": 1.0, "Si12": 0.14, "Si3": 0.13}, "gap_eV": {"r²SCAN+rVV10": 0.3, "HSE06-D3(BJ)": 0.49}, "dipole_e_Å": -0.21, "other_bonds_since_the_reactants": "Si7–Si11, Si11–Si38, Si11–Si39, Si12–Ga23 and Ga23–Si24 formed, and Si11–Si12, Si11–Si27, Ga23–Si38 and Ga23–Si39 parted"}, {"state": "the path's end", "is": "a minimum", "energy_eV": -0.52, "bonded_neighbours_Å": {"Ga23": "Si27 2.37, Si11 2.39, Si12 2.44", "Si11": "Si7 2.30, Si38 2.34, Si39 2.37, Ga23 2.39"}, "loewdin_charges_e": {"Ga23": 0.07, "Si11": -0.01, "mean of all atoms": 0.04}, "moments_muB": {"cell": 1.0, "Si7": 0.48}, "gap_eV": {"r²SCAN+rVV10": 0.53, "HSE06-D3(BJ)": 0.82}, "dipole_e_Å": -0.21, "other_bonds_since_the_reactants": "Si7–Si11, Si11–Si38, Si11–Si39, Si12–Ga23 and Ga23–Si27 formed, and Si7–Ga23, Si11–Si12, Si11–Si27, Ga23–Si38 and Ga23–Si39 parted"}]}, "structures": {"about": "Positions in Å of the reacting groups and the atoms that hold them, with the vacuum along +z. The slab is periodic in its plane, so two bonded atoms may be printed a cell apart. The minima and saddles are r²SCAN+rVV10's.", "the path's start": "Si7 8.31 3.66 15.08; Si8 10.57 3.81 14.64; Si11 8.58 7.52 14.70; Si12 10.83 7.66 15.38; Ga23 7.45 5.60 14.06; Si24 11.33 5.86 13.93; Si27 7.72 9.51 13.86; Si38 5.60 5.67 12.59; Si39 9.44 5.71 12.49", "saddle 1": "Si7 8.28 3.58 15.21; Si8 10.50 3.78 14.68; Si11 8.48 7.45 14.65; Si12 10.74 7.64 15.19; Ga23 7.41 5.47 14.12; Si24 11.36 5.78 13.94; Si27 7.72 9.48 13.82; Si38 5.61 5.65 12.59; Si39 9.44 5.78 12.53", "saddle 2": "Si7 8.44 2.96 15.82; Si8 10.43 3.68 14.70; Si11 7.86 6.93 13.91; Si12 10.29 7.50 15.00; Ga23 7.60 4.95 15.01; Si24 11.36 5.69 13.98; Si27 7.61 9.29 13.70; Si38 5.79 5.76 12.67; Si39 9.48 5.83 12.51", "saddle 3": "Si7 8.21 4.00 15.28; Si8 10.44 3.81 14.56; Si11 7.67 6.44 13.73; Si12 11.45 7.44 15.50; Ga23 9.27 6.31 15.64; Si24 11.36 5.79 13.78; Si27 7.66 9.08 13.73; Si38 5.69 5.75 12.61; Si39 9.48 5.85 12.33", "saddle 4": "Si7 8.16 4.10 15.21; Si8 10.38 3.85 14.54; Si11 7.68 6.16 13.76; Si12 11.53 7.50 15.47; Ga23 9.32 6.50 15.65; Si24 11.35 5.81 13.78; Si27 7.67 9.09 13.78; Si38 5.66 5.73 12.59; Si39 9.48 5.82 12.31", "the path's end": "Si7 8.29 3.76 14.98; Si8 10.57 3.83 14.59; Si11 7.60 5.67 13.90; Si12 10.96 7.61 15.49; Ga23 8.60 7.61 14.86; Si24 11.34 5.89 13.93; Si27 7.66 9.57 13.93; Si38 5.65 5.68 12.59; Si39 9.46 5.66 12.43"}, "notes_on_the_results": {"doubts": ["The program warned of the lowest product in HSE06-D3(BJ) (dispersion reference change)."]}, "run_times": ["r²SCAN+rVV10 relaxation in our DFT code, with the learned potential PET-MAD choosing the steps, 6 runs (144 atoms): 186 to 417 s each on 16 vCPUs (AMD EPYC).", "r²SCAN+rVV10 single point in our DFT code, with a search for lower electronic states, 15 runs (144 atoms): 145 to 382 s each on 16 vCPUs (AMD EPYC).", "search for the step's paths with the learned potential PET-MAD and D3(BJ) (144 atoms): 2,561 s on 16 vCPUs (Intel Xeon).", "r²SCAN+rVV10 search for saddles and their ends in our DFT code, with the learned potential PET-MAD choosing the steps (144 atoms): 6,357 s on 16 vCPUs (AMD EPYC).", "rev-vdW-DF2 single point in our DFT code, with a search for lower electronic states, 2 runs (144 atoms): 106 to 125 s each on 16 vCPUs (AMD EPYC).", "RPBE single point in our DFT code, with a search for lower electronic states, 2 runs (144 atoms): 98 to 119 s each on 16 vCPUs (AMD EPYC).", "HSE06-D3(BJ) single point in our DFT code, with a search for lower electronic states, 2 runs (144 atoms): 23 to 28 s each on one H200.", "rev-vdW-DF2 single points on 6 structures in our DFT code, with a search for lower electronic states (144 atoms): 1,045 s on 16 vCPUs (AMD EPYC).", "RPBE single points on 6 structures in our DFT code, with a search for lower electronic states (144 atoms): 1,017 s on 16 vCPUs (AMD EPYC).", "HSE06-D3(BJ) single points on 6 structures in our DFT code, with a search for lower electronic states (144 atoms): 108 s on one H200.", "r²SCAN+rVV10 force constants by finite differences in our DFT code, 7 runs (144 atoms): 1,061 to 1,683 s each on 16 vCPUs (AMD EPYC, Intel Xeon)."]}